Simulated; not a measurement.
{"conductor": "HfN (rock salt)", "boundary": "Σ35 (513)[11-2] symmetric tilt boundary", "disorientation_deg": 34.0, "series": ["The resistance of grain boundaries in HfN (rock salt): symmetric tilt about [11-2]", "The resistance of the Σ35 (513)[11-2] symmetric tilt boundary in cubic conductors"], "method": "Landauer transmission at zero bias between two semi-infinite perfect crystals, from plane-wave PAW DFT in our DFT code, in r²SCAN, PBEsol, LAK (the meta-GGA of Lebeda, Aschebrock and Kümmel) and PBEsol+SOC (with spin–orbit coupling), all on one structure. The junction's potential comes from a slab of 126 atoms, with about 15 Å or more of each crystal, k-points that span 57 Å or more, Fermi–Dirac occupations at 300 K and no search for lower electronic states. Each crystal's potential comes from a bulk run of its own. The plane waves fade out smoothly around 510 eV in r²SCAN, 480 eV in PBEsol, 570 eV in LAK and 480 eV in PBEsol+SOC. The conductance per area, G, is averaged over the electrons' energies at 300 K, with the atoms at rest, and is summed over 496 inequivalent k-points in r²SCAN, which the program refined. With G₁ and G₂ the perfect crystals' ballistic conductances, the specific resistance is 1/G − (1/G₁ + 1/G₂)/2, a formula that takes the arriving electrons' directions to be randomised. 1 fΩ m² is 10⁻¹⁵ Ω m². In r²SCAN, PBEsol, LAK and PBEsol+SOC we left out the program's second self-consistent run, at 300 K and on refined k-points.", "structure_found_by": "The clean boundary is flat, ordered and at 0 K. 4,665 trials on interatomic potentials, ranked by the learned potential PET-MAD, proposed its forms, at the crystal's own composition. r²SCAN relaxed the best in a periodic bicrystal, whose boundaries are about 13 Å apart, and this is the lowest that ended soundly, or the simplest that ties with it. It was then set between two perfect crystals at r²SCAN's lattice, which were held at the offset of that bicrystal's grains, and r²SCAN relaxed the 19 Å between them again, in a slab with about 7 Å or more of each.", "tests": "On 15 ordered grain boundaries in 11 conductors, 25 Å of each crystal in the slab changed the resistance by at most 0.5%. Relaxing a region about 10 Å thicker around each of those boundaries changed its resistance by at most 2%. As a second code, SIESTA with TBtrans repeated 200 of our smaller ordered boundaries in PBEsol, on the same structures and by the same formula. Of those, 95 had a guest, and 183 were drawn at random. It gave no result on 2 more. Our DFT code's whole resistance differed from SIESTA's by a median 1.3%, and by at most 20%.", "lab_check": "We found no usable measurement of the resistance of a boundary or fault in such a compound. On elemental metals' clean boundaries this method missed its lab check, as in earlier studies, since real polycrystals resisted up to several times as much.", "doubts": ["Some of these results are doubtful; see the notes after them."], "results": {"r²SCAN": {"specific_resistance_fOhm_m2": 0.991, "conductance_per_fOhm_m2": 0.5367, "perfect_crystal's_ballistic_conductance_per_fOhm_m2": 1.15, "percent_of_channels_reflected": 53.2, "program's_estimate_of_the_k_sum's_error_in_the_conductance_percent": 0.6}, "PBEsol": {"specific_resistance_fOhm_m2": 0.955, "conductance_per_fOhm_m2": 0.5483, "perfect_crystal's_ballistic_conductance_per_fOhm_m2": 1.15, "percent_of_channels_reflected": 52.4, "program's_estimate_of_the_k_sum's_error_in_the_conductance_percent": 0.5}, "LAK": {"specific_resistance_fOhm_m2": 1.01, "conductance_per_fOhm_m2": 0.5303, "perfect_crystal's_ballistic_conductance_per_fOhm_m2": 1.14, "percent_of_channels_reflected": 53.4, "program's_estimate_of_the_k_sum's_error_in_the_conductance_percent": 0.6}, "PBEsol+SOC": {"specific_resistance_fOhm_m2": 0.98, "conductance_per_fOhm_m2": 0.5341, "perfect_crystal's_ballistic_conductance_per_fOhm_m2": 1.12, "percent_of_channels_reflected": 52.4, "program's_estimate_of_the_k_sum's_error_in_the_conductance_percent": 0.6}}, "range_across_methods_as_percent_of_their_mean": 5.3, "resistivity_that_one_such_boundary_across_a_line_every_10_nm_would_add_uOhm_cm": {"r²SCAN": 9.91, "PBEsol": 9.55, "LAK": 10.1, "PBEsol+SOC": 9.8}, "copper_calculated_likewise": {"boundary": "Σ5 (210)[001] symmetric tilt boundary", "specific_resistance_fOhm_m2": {"r²SCAN": 0.142, "PBEsol": 0.14, "LAK": 0.146}, "this_boundary's_over_that": {"r²SCAN": 7.0, "PBEsol": 6.8, "LAK": 6.9}}, "the_boundary": {"about": "In r²SCAN, for the clean boundary in the periodic bicrystal. A bond joins unlike atoms within 2.83 Å. An atom is disturbed if its neighbours lie, as a root mean square, over a tenth of the shortest bond from their places in either grain.", "lattice_constants_A": [4.525, 4.525, 4.525], "energy_J_m2": 1.966, "excess_volume_A3_per_A2": 0.62, "repeat's_area_A2": 30.3, "the_boundary's_plane_is": "no mirror or glide plane", "disturbed_atoms_per_nm2": 49.5, "net_bonds_missing_per_nm2": 16.5, "shortest_distances_A": {"bicrystal": {"Hf–Hf": 3.04, "Hf–N": 2.06, "N–N": 2.64}, "bulk": {"Hf–Hf": 3.2, "Hf–N": 2.26, "N–N": 3.2}}}, "its_electrons": {"method": "r²SCAN", "percent_reflected_at_0.15_eV_below_the_Fermi_level_at_it_and_0.15_eV_above": [54, 53, 53], "least_and_most_Bader_charge_e": {"between_the_crystals": {"Hf": [1.5, 2.21], "N": [-2.04, -1.79]}, "in_the_lower_crystal": {"N": -2.02, "Hf": 2.03}}}, "structure": {"repeat_in_the_plane_A": [[5.5424, 0.0, 0.0], [-0.9237, 5.4649, 0.0]], "lower_crystal": {"fills_the_heights_below_A": 3.224, "vectors_A": [[0.9237, -5.4649, 0.0], [5.5424, 0.0, 0.0], [2.7712, -1.4052, 0.7649]], "atoms_A": [["Hf", 3.602, 3.358, 6.475], ["N", 3.602, 5.232, 9.917]]}, "atoms_between_A": [["Hf", 4.532, 3.509, 3.427], ["N", 0.833, 0.076, 3.789], ["Hf", 1.757, 2.103, 4.185], ["N", 2.677, 4.138, 4.559], ["Hf", 4.528, 0.703, 4.94], ["N", -0.091, 2.729, 5.327], ["Hf", 0.827, 4.763, 5.709], ["N", 2.689, 1.321, 6.112], ["Hf", 3.605, 3.351, 6.471], ["N", 4.517, 5.393, 6.838], ["Hf", 0.829, 1.965, 7.223], ["N", 1.772, 3.973, 7.637], ["Hf", 3.606, 0.53, 8.029], ["N", 4.515, 2.582, 8.38], ["Hf", -0.099, 4.613, 8.742], ["N", 1.802, 1.143, 9.174], ["Hf", 2.672, 3.184, 9.606], ["N", 3.581, 5.211, 9.95], ["Hf", -0.032, 1.776, 10.253], ["N", 0.836, 3.835, 10.612], ["Hf", 2.705, 0.391, 11.244], ["N", 3.678, 2.364, 11.464], ["Hf", 4.612, 4.383, 11.753], ["N", 0.832, 0.908, 11.944], ["Hf", 4.859, 1.648, 13.28], ["N", 2.916, 5.159, 13.294], ["Hf", 1.991, 3.246, 13.958], ["N", 1.026, 1.199, 14.559], ["Hf", 4.711, 4.583, 14.797], ["N", 3.779, 2.537, 15.096], ["Hf", 2.853, 0.535, 15.395], ["N", 1.053, 3.952, 15.849], ["Hf", 0.054, 1.964, 16.295], ["N", 3.772, 5.396, 16.681], ["Hf", 2.874, 3.339, 17.005], ["N", 1.942, 1.32, 17.4], ["Hf", 0.111, 4.759, 17.787], ["N", 4.701, 2.738, 18.213], ["Hf", 3.793, 0.695, 18.578], ["N", 1.949, 4.126, 18.939], ["Hf", 1.005, 2.105, 19.353], ["N", 0.105, 0.066, 19.707], ["Hf", 3.787, 3.513, 20.104], ["N", 2.866, 1.481, 20.481], ["Hf", 1.02, 4.919, 20.866], ["N", 0.094, 2.89, 21.25], ["Hf", 4.717, 0.857, 21.627], ["N", 2.861, 4.297, 22.018]], "upper_crystal": {"fills_the_heights_above_A": 22.203, "vectors_A": [[-0.9237, 5.4649, 0.0], [-5.5424, 0.0, 0.0], [-2.7712, 1.4052, 0.7649]], "atoms_A": [["Hf", 1.016, 2.107, 19.334], ["N", 1.016, 0.233, 22.776]]}}, "notes_on_the_results": {"doubts": ["In the transmission's longer slab r²SCAN leaves a force of 0.18 eV/Å on a relaxed atom."]}, "run_times": ["r²SCAN relaxation between two leads, in our DFT code (84 atoms): 17 s on one H100.", "r²SCAN transmission in our DFT code, in which at least one calculation stopped for want of memory: 877 s on 32 vCPUs (AMD EPYC).", "r²SCAN transmission in our DFT code (126 atoms): 122 s on one H100.", "PBEsol transmission in our DFT code (126 atoms): 159 s on one H100.", "LAK transmission in our DFT code (126 atoms): 135 s on one H100.", "transmission in our DFT code, with no result as it ran out of memory: 183 s on one H100.", "PBEsol+SOC transmission in our DFT code, in which at least one calculation stopped for want of memory: 2,956 s on 32 vCPUs (Intel Xeon).", "PBEsol+SOC transmission in our DFT code (126 atoms): 705 s on one H100."]}